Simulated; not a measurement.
{"conductor": "Cu2Al3 (D513)", "space_group": "P-3m1 (164)", "shape": "a free-standing (11-20) film", "atoms_in_the_bare_cut's_repeat": "Al18Cu12", "nominal_thickness_nm_at_r²SCAN's_lattice": 1.23, "series": ["The (11-20) films of Cu2Al3 (D513)", "Conductors' bare films of about 1.15 nm in thickness"], "about": "The ballistic conductance counts the channels that are open along the current, with the atoms at rest. It's the most that this perfect periodic structure could pass, with ideal contacts, and isn't a resistivity: a real line conducts far less once it's longer than a mean free path, and roughness can scatter its surface's states most.", "method": "Plane-wave PAW DFT in VASP, in r²SCAN, PBEsol and RPBE, at 450 eV, with the datasets Al and Cu, about 15 Å of vacuum and no dipole correction. The structure is r²SCAN's, and in PBEsol and RPBE it's scaled evenly to that method's own bulk volume, without being relaxed again. The self-consistent run, which gives the work function, has a Gaussian smearing of 0.06 eV, and k-points that span 60 Å or more. In its fixed potential we took the bands and their slopes at 126 k-points in r²SCAN. Our own script then continued each level linearly across its cell of that mesh, found the chemical potential at 300 K, and averaged the number of open channels over the electrons' energies. The bulk's values are calculated likewise, along the same direction. The nominal thickness is that of a layer that holds the conductor's atoms at the bulk's mean volume for an atom. The excess energy is at 0 K, over as much of the bulk crystal as its atoms make. 1 fΩ m² is 10⁻¹⁵ Ω m², and one quantum is 77.5 µS.", "structure_found_by": "It's a flat cut through the crystal. It keeps r²SCAN's bulk lattice along its plane, in the shortest repeat. PBEsol relaxed all its atoms, both as cut and from a shaken start with no symmetry. The shaken one ended no lower, to within 9 meV, so r²SCAN then relaxed the other. Longer repeats and other packings weren't searched, so it needn't be the lowest form, and a real film might reconstruct or break up. r²SCAN's relaxation has 0.1 eV of smearing, and k-points that span 40 Å or more. With those it also tried a start with parallel moments and one with mixed signs. No moment of 0.1 μB stayed that lowers the cell by 3 meV, so the final runs start with no spin.", "tests": "Our sums gave free electrons' exact conductance within 1% in one, two and three dimensions, but they can miscount at a node or a small gap, usually upwards, unless the mesh there is very fine. Several metals' bulk conductances are within about 1% of those that a second code, our DFT code, gave by another method, and CoSi's and CuAl2's within 3%. A finer mesh moved most tested bulks' by at most about 1%. In seven films, of Cu, Ru, Mo, NiAl, MoP, CoSi and NbAs, a cutoff of 600 eV, 5 Å more vacuum, denser k-points or a finer mesh for the bands moved r²SCAN's conductance by at most 1.1%, its excess energy by 0.4% and its work function by 0.03 eV (0.7%). ", "lab_check": "The conductance hasn't been checked against measurements. The work functions missed our check, on 24 clean faces of ten elements, in films of 1.5 nm or more, against Derry, Kern and Worth's recommended values (as arXiv:1902.07811 quotes them). On average r²SCAN's were 0.28 eV (5.9%) off, PBEsol's 0.20 eV (4.2%) and RPBE's 0.41 eV (8.7%), mostly too low, where our mark was 5%. Their changes between faces were 38 to 43% off, against a mark of 35%, though about 89% had the right sign.", "results": {"r²SCAN": {"ballistic_conductance_along": {"[0001]": {"in_quanta_of_2e2_over_h_per_nm_of_width": 8.0, "per_area_of_the_cross_section_per_fOhm_m2": 0.504, "the_bulk's_per_fOhm_m2": 0.532, "over_the_bulk's": 0.949, "quanta_with_the_chemical_potential_shifted_by_eV": {"-0.2": 8.0, "-0.1": 8.29, "+0.1": 8.01, "+0.2": 8.11}, "conductivity_over_the_bulk's_if_all_states_had_one_lifetime": 0.791}, "[1-100]": {"in_quanta_of_2e2_over_h_per_nm_of_width": 7.3, "per_area_of_the_cross_section_per_fOhm_m2": 0.46, "the_bulk's_per_fOhm_m2": 0.558, "over_the_bulk's": 0.825, "quanta_with_the_chemical_potential_shifted_by_eV": {"-0.2": 9.01, "-0.1": 7.92, "+0.1": 8.07, "+0.2": 9.09}, "conductivity_over_the_bulk's_if_all_states_had_one_lifetime": 0.598}}, "density_of_states_at_the_chemical_potential_per_eV_and_atom_of_the_conductor": 0.254, "the_bulk's_density_of_states": 0.19, "work_function_eV": 4.56, "excess_energy_eV_per_atom": 0.159, "excess_energy_per_nominal_surface_J_m2": 1.08}, "PBEsol": {"lengths_scaled_by": 1.0001, "ballistic_conductance_along": {"[0001]": {"in_quanta_of_2e2_over_h_per_nm_of_width": 8.35, "per_area_of_the_cross_section_per_fOhm_m2": 0.527, "the_bulk's_per_fOhm_m2": 0.572, "over_the_bulk's": 0.92, "quanta_with_the_chemical_potential_shifted_by_eV": {"-0.2": 8.39, "-0.1": 8.34, "+0.1": 8.41, "+0.2": 8.5}, "conductivity_over_the_bulk's_if_all_states_had_one_lifetime": 0.797}, "[1-100]": {"in_quanta_of_2e2_over_h_per_nm_of_width": 7.61, "per_area_of_the_cross_section_per_fOhm_m2": 0.48, "the_bulk's_per_fOhm_m2": 0.591, "over_the_bulk's": 0.811, "quanta_with_the_chemical_potential_shifted_by_eV": {"-0.2": 9.43, "-0.1": 8.05, "+0.1": 8.46, "+0.2": 9.53}, "conductivity_over_the_bulk's_if_all_states_had_one_lifetime": 0.617}}, "density_of_states_at_the_chemical_potential_per_eV_and_atom_of_the_conductor": 0.274, "the_bulk's_density_of_states": 0.234, "work_function_eV": 4.52, "excess_energy_eV_per_atom": 0.162, "excess_energy_per_nominal_surface_J_m2": 1.1}, "RPBE": {"lengths_scaled_by": 1.0197, "ballistic_conductance_along": {"[0001]": {"in_quanta_of_2e2_over_h_per_nm_of_width": 8.47, "per_area_of_the_cross_section_per_fOhm_m2": 0.524, "the_bulk's_per_fOhm_m2": 0.614, "over_the_bulk's": 0.854, "quanta_with_the_chemical_potential_shifted_by_eV": {"-0.2": 8.45, "-0.1": 8.25, "+0.1": 8.62, "+0.2": 8.76}, "conductivity_over_the_bulk's_if_all_states_had_one_lifetime": 0.714}, "[1-100]": {"in_quanta_of_2e2_over_h_per_nm_of_width": 8.1, "per_area_of_the_cross_section_per_fOhm_m2": 0.501, "the_bulk's_per_fOhm_m2": 0.618, "over_the_bulk's": 0.81, "quanta_with_the_chemical_potential_shifted_by_eV": {"-0.2": 9.56, "-0.1": 8.32, "+0.1": 8.66, "+0.2": 9.55}, "conductivity_over_the_bulk's_if_all_states_had_one_lifetime": 0.629}}, "density_of_states_at_the_chemical_potential_per_eV_and_atom_of_the_conductor": 0.308, "the_bulk's_density_of_states": 0.274, "work_function_eV": 4.35, "excess_energy_eV_per_atom": 0.125, "excess_energy_per_nominal_surface_J_m2": 0.82}}, "agreement_on_the_conductance_per_area": {"[0001]": {"range_across_methods_as_percent_of_their_mean": 4, "it_is": "below the bulk's in every method"}, "[1-100]": {"range_across_methods_as_percent_of_their_mean": 8, "it_is": "below the bulk's in every method"}}, "inside_the_film": {"about": "In r²SCAN. The shares of the conductance along [0001] weigh each state by its projections on the atoms' spheres, which favour d orbitals.", "layers": 6, "spacings_of_the_top_layers_in_the_bulk_and_here_A": [[2.048, 2.084], [2.048, 2.084], [2.048, 2.08]], "percent_of_the_conductance_by_layer_from_the_top": [["Al3Cu2", 16.0], ["Al3Cu2", 15.5], ["Al3Cu2", 18.5], ["Al3Cu2", 18.5], ["Al3Cu2", 15.5], ["Al3Cu2", 16.0]]}, "structure_in_r²SCAN": {"repeat_A": [[4.9895, 0.0, 0.0], [0.0, 7.095, 0.0]], "currents'_directions": {"[0001]": [1.0, 0.0, 0.0], "[1-100]": [0.0, 1.0, 0.0]}, "atoms_A": [["Cu", 0.734, 1.168, 7.441], ["Cu", 4.256, 5.927, 7.441], ["Al", 3.249, 1.183, 7.396], ["Al", 1.741, 5.912, 7.396], ["Al", 0.0, 3.547, 7.285], ["Cu", 0.76, 4.695, 9.529], ["Cu", 4.23, 2.4, 9.529], ["Al", 3.229, 4.741, 9.424], ["Al", 1.76, 2.354, 9.424], ["Al", 0.0, 0.0, 9.474], ["Cu", 0.783, 1.17, 11.553], ["Cu", 4.206, 5.925, 11.553], ["Al", 3.235, 1.206, 11.554], ["Al", 1.754, 5.889, 11.554], ["Al", 0.0, 3.547, 11.587], ["Cu", 0.783, 4.718, 13.647], ["Cu", 4.206, 2.377, 13.647], ["Al", 3.235, 4.753, 13.646], ["Al", 1.754, 2.342, 13.646], ["Al", 0.0, 0.0, 13.613], ["Cu", 0.76, 1.147, 15.671], ["Cu", 4.23, 5.948, 15.671], ["Al", 3.229, 1.194, 15.776], ["Al", 1.76, 5.901, 15.776], ["Al", 0.0, 3.547, 15.726], ["Cu", 0.734, 4.715, 17.759], ["Cu", 4.256, 2.38, 17.759], ["Al", 3.249, 4.731, 17.804], ["Al", 1.741, 2.364, 17.804], ["Al", 0.0, 0.0, 17.915]]}, "run_times": ["r²SCAN relaxation of a bulk crystal, in VASP, 2 runs (5 atoms): 97 to 263 s each on 16 vCPUs (AMD EPYC).", "r²SCAN bands of a bulk crystal, in VASP (5 atoms): 396 s on 32 vCPUs (AMD EPYC).", "PBEsol relaxation of a bulk crystal, in VASP, 2 runs (5 atoms): 46 to 96 s each on 16 vCPUs (AMD EPYC).", "PBEsol bands of a bulk crystal, in VASP (5 atoms): 164 s on 32 vCPUs (AMD EPYC).", "RPBE relaxation of a bulk crystal, in VASP, 2 runs (5 atoms): 24 to 106 s each on 16 vCPUs (Intel Xeon).", "RPBE bands of a bulk crystal, in VASP (5 atoms): 156 s on 32 vCPUs (AMD EPYC).", "PBEsol relaxation of a film, in VASP, 2 runs (30 atoms): 832 to 1,172 s each on 32 vCPUs (AMD EPYC, Intel Xeon).", "r²SCAN relaxation of a film, in VASP (30 atoms): 1,878 s on 32 vCPUs (AMD EPYC).", "r²SCAN single point of a film, in VASP, 2 runs (30 atoms): 1,517 to 3,072 s each on 32 vCPUs (AMD EPYC, Intel Xeon).", "r²SCAN bands of a film, in VASP (30 atoms): 4,643 s on 32 vCPUs (AMD EPYC).", "r²SCAN single point of a bulk crystal, in VASP (5 atoms): 443 s on 16 vCPUs (Intel Xeon).", "PBEsol bands of a film, in VASP (30 atoms): 3,005 s on 32 vCPUs (AMD EPYC).", "PBEsol single point of a bulk crystal, in VASP (5 atoms): 228 s on 16 vCPUs (AMD EPYC).", "RPBE bands of a film, in VASP (30 atoms): 2,076 s on 32 vCPUs (Intel Xeon).", "RPBE single point of a bulk crystal, in VASP (5 atoms): 222 s on 16 vCPUs (Intel Xeon)."]}